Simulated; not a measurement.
{"formula": "Nb7Ru", "space_group": "I4/mmm", "property": "optical response and colour of a metal", "method": {"name": "r²SCAN", "program": "dft", "known_error": "In our tests on 21 metals, its reflectance near 633 nm missed the measured one by 4 percentage points in the median, but by 19 to 28 in copper, TiN and AuAl₂, and in an earlier test by 38 in VN."}, "notes": ["The spectrum is that of independent particles, without local fields or spin–orbit coupling. The free electrons' damping isn't calculated, but taken as 0.1 eV. The transitions between bands are smeared by 0.1 eV, and their lifetimes, which would smooth peaks and dips, are left out.", "A reflectance is a flat surface's at normal incidence, and the colour is that of its mirror reflection in daylight. They and ε are means over polarisations. The film is free-standing and has that mean ε, and the sunlight is AM1.5G. The sphere is far smaller than the wavelength, and a value for a range is a mean over photon energy.", "The lowest plasmon is taken as the first energy at which ε₁ rises through zero with an ε₂ under 2, or under 5 if that zero is sharp. The strongest peak of energy loss can lie far higher. Over 8 eV ε₁ often grazes zero, so the plasmon can be many eV wide, and another zero could have counted. Its energy hasn't been tested against measurement."], "structure": {"cell": {"a": 4.6, "c": 13.104}, "sites": [["Nb", "2a", 0, 0, 0], ["Nb", "4e", 0, 0, 0.2469], ["Nb", "8g", 0, 0.5, 0.1221], ["Ru", "2b", 0, 0, 0.5]], "relaxed_in": "r²SCAN", "starting_structure": "a calculated one from the Alexandria database"}, "values": {"unscreened_plasma_energy_of_free_electrons_eV": 6.55, "least_unscreened_plasma_energy_over_polarisations_eV": 5.51, "polarisation_of_plasmon_and_onset": "across c", "lowest_plasmon_eV": 10.8, "interband_onset_eV": null, "reflectance_percent": {"450 nm": 60, "550 nm": 63, "633 nm": 64, "650 nm": 64}, "permittivity_at_633_nm": {"ε1": -6.0, "ε2": 29}, "interband_ε2": {"0.5 eV": 98, "0.75 eV": 72, "1 eV": 49, "1.25 eV": 38, "1.5 eV": 32, "2 eV": 29, "3 eV": 19, "5 eV": 17}, "plasmonic_quality_−ε1/ε2_at_633_nm": 0.21, "colour_CIELAB": {"L*": 84, "a*": -1, "b*": 3, "C*": 3}, "sunlight_absorbed_by_an_opaque_piece_percent": 31, "daylight_through_a_10_nm_film_percent": 15, "width_of_hyperbolic_range_eV": 0.0, "absorption_of_a_small_sphere_in_water_um2_per_um3": {"400 to 700 nm": 11, "700 to 1350 nm": 3.4}, "mean_interband_ε2_from_800_to_2500_nm": 55}, "ground_state": {"method": "r²SCAN", "program": "dft", "energy_above_hull_meV_per_atom": 0, "magnetic_order": "none"}, "notes_on_the_results": {"notes": ["The free electrons' plasma energy is 6.55 eV (7.0 across c and 5.5 along c). The plasmon is given for light polarised across c, where the crystal conducts best. That polarisation's ε₁ first rises through zero at 3.77 eV, but with an ε₂ of 15 that is too damped to count as a plasmon. The lowest zero that is sharp, or has little loss, is the plasmon at 10.80 eV.", "Up to 8 eV, the mean ε₂ of the transitions between bands has a local peak of 21 at 4.6 eV. For light polarised across c, the ε₂ of the transitions between bands is already over 1 at 0.3 eV, the lowest energy that is looked at, so no onset is given. A clear window, in which it stays under 1 just above the plasmon, is looked for only where the plasmon lies under 5 eV.", "The absorption of a small sphere of it in water has no strong, clear peak between 0.5 and 5 eV, but rises to 28 μm² per μm³ by 5 eV. The sphere's plasmon needs ε₁ near −3.5 and a small ε₂.", "From 3.78 eV to 3.94 eV, ε₁ is negative for one polarisation and positive for another, and that is the widest of several such stretches. But to count as hyperbolic it has to be larger in size than ε₂ in both, and no such range is 0.05 eV wide. Within that stretch it comes nearest at 3.87 eV, where ε is 0.60 + 16i across c and −0.64 + 15i along c."]}, "run_times": {"this_property": ["r²SCAN single point with independent-particle optics (8 atoms, 512 k-points, 82 empty bands): 13 min on 4 vCPUs (AMD EPYC)."]}}